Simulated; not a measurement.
{"title": "Selective deposition: Mo(NtBu)₂(NMe₂)₂ [bis(tert-butylimido)bis(dimethylamido)molybdenum] on a layer of the inhibitor butanal on bare W(110)", "layer": {"each_molecule_binds_by": "butanal → C₄H₇O* + ½ H₂", "molecules_in_the_full_cell": 6, "molecules_per_nm2": 4.0, "note": "The layer is taken as given here, whether or not it would form and last at a process's temperature."}, "notation": "A star marks what is bound to the surface, and an inhibitor's group is written as its formula in square brackets.", "series": [{"series": "Selective deposition: Mo(NtBu)₂(NMe₂)₂ [bis(tert-butylimido)bis(dimethylamido)molybdenum] on a layer of butanal on each surface", "what_changes": "the surface"}, {"series": "Selective deposition: each precursor on a layer of butanal on bare W(110)", "what_changes": "the precursor"}, {"series": "Selective deposition: Mo(NtBu)₂(NMe₂)₂ [bis(tert-butylimido)bis(dimethylamido)molybdenum] on a layer of each inhibitor on bare W(110)", "what_changes": "the inhibitor"}], "method": {"slab": "The slab was cut from the bulk crystal, with 4 atomic layers. The lowest 2 are held at the bulk's places. Its pattern was then repeated in a wider cell. Learned potentials proposed the layer's packing. For this record DFT relaxed all but the 42 held atoms of the slab's 156 (W₈₄C₂₄H₄₂O₆), in a periodic cell of 12.94 by 12.94 Å at 118° (1.48 nm²) that is 30 Å high. Those atoms and that height are the full layer's.", "dft": "Plane-wave PAW DFT, with a cutoff of 540 eV (around which the plane waves fade out), a 2×2 mesh of k-points shifted from Γ by 0.5 and 0.5 of a step, Gaussian smearing of 0.2 eV and a dipole correction. Each gas is one molecule in a box, at the same cutoff. Structures were converged on r²SCAN+rVV10's own forces, to 0.05 eV/Å, or at worst 0.1, unless a doubt says otherwise, by our optimiser, in which a learned potential only chooses the next point. Each energy is then a single point with a search for lower electronic states, magnetic ones included. The values in optB88-vdW and rev-vdW-DF2 are such single points on r²SCAN+rVV10's structures, and not those methods' own minima or saddles. The values on a finer k-mesh are single points on the same structures.", "search": "The structures were proposed by the potential PET-MAD (PET-MAD-S 1.6, learned from r²SCAN without spin), with D3(BJ) added. For binding, the whole precursor was dropped on the layer from up to 28 starts, and the lowest were briefly annealed with the layer. A reaction's own start counts as bound too, unless the potential's way in to it has a hump that would hinder it. A lower start behind such a hump is noted, or listed as a reaction if it binds by over 1.8 eV. Each search's energies count from the lowest, in DFT, of a few forms of the layer alone, among them any lower one that it had itself made. These reactions were searched, unless a note says otherwise: the sort that is fastest on the clean face and up to two others, at the roomiest places that the layer leaves, and the likeliest of a few sorts of attack on the inhibitor. For each, the precursor was lowered into the layer from up to 28 starts, held with its bonds half made, and annealed. The lowest structures were climbed to saddles, or scanned along those bonds. Where the top was low, the precursor was also drawn back out by stages, to look for a higher point on its way in. DFT then converged the best path's top and its products, but didn't follow the path between them. A saddle has a negative curvature in DFT along the reacting bonds, and may have soft unstable motions besides. Where none was reached, the top is a structure that springs held, without the springs' energy, which can lie above or below the true saddle. Where the way in has a top too, the values are for the one whose free energy at 500 K is estimated to be higher, and each rate takes whichever is higher by its own method and temperature. A second learned potential also annealed some of the best structures, and its structure is used where DFT found that clearly lower. A lower pose or path, or another reaction altogether, may exist.", "warnings": "The optimiser's points go through the program's interface for dynamics, which can warn of a trajectory's energy whenever the search jumps to an unrelated structure. A real change of electronic state at a given structure shows against its single point, and is then listed as a doubt.", "states": "All of these are r²SCAN+rVV10's, unless a key names another method. An atom's number is its place in the cell, and a bonded neighbour is any atom within about 1.3 times the sum of the covalent radii, which at a saddle can be a mere contact. Energies count from the surface before the step, with any arriving gas far away. Atoms' moments are Hirshfeld's. The dipole is the whole cell's, and is positive where its positive end is on top. The room above a site is the mean distance to the inhibitors' nearest heavy atom from points 1.5, 3 and 4.5 Å above it, each counted up to 6 Å. Positions are those of the precursor and the atoms that hold it, with the vacuum along +z.", "rates": "Rates are by transition-state theory, from each named method's energies on r²SCAN+rVV10's structures, with a value for each temperature. The spread is the range of the methods' logarithms. rev-vdW-DF2 and optB88-vdW are close kin, so their agreement shows little. Gases are ideal, with their translation, rigid rotation, symmetry number and spin. Estimated vibrations come from a rule of ours, which turns a gas's rigid motions into soft vibrations and is fitted to calculated ones, so their prefactors are only typical ones. On 919 calculated states, most of them outside that fit, it misses the free energy's thermal part by 12% on average (about 13-fold in a rate at 280 °C), and by far more with bulky ligands, so it's shifted to match a like calculated state where there is one. For a bulky precursor that is bonded or reacting on an insulator's layer, that shift instead comes from fits of ours to how tightly its structure is held, made on about 4,000 calculated states. With each face left out in turn, they miss those states' thermal part by 5% on average (about threefold in a rate at 250 °C). They're less sure in the most crowded states, and at a top that is no saddle. On a conductor's layer the same fits are used, and are less sure, since they were made on insulators. They're corrected there by half of their mean miss on the clean face, for that precursor or else for others. Every site is taken to cover 0.2 nm², to match the calculated one, to ignore its neighbours and to trap each molecule that strikes it while it's empty. Desorption follows from that by detailed balance. “At once” marks a constant over kT/h, about 10¹³ s⁻¹, where this theory fails and no spread is given. A reaction's rate is how fast an unreacted site is converted for good, if that were its only reaction. A product can fall back until its by-product leaves, or until a further step uses it up, which is assumed to take a second. Only the time that a site spends unreacted is counted, so a rate can exceed that step's. The rate includes the wait for a molecule, so it can't exceed the collisions, and methods that all reach that limit may still differ on the barrier. Tunnelling, other conformers and a weakly bound molecule's free gliding are left out, so the spread isn't the whole error. These are single steps on an ideal face, and not rates of growth."}, "known_errors": ["This method's transition states missed our check against measurements: r²SCAN+rVV10 put 18 of 19, mostly of small molecules on silicon and metals, lower against the gas than experiments do, and was off by 0.38 eV on average (76% of their mean size, or 3.7 decades in a rate at 250 °C), and rev-vdW-DF2 by 0.30 eV (59%). A second check judged r²SCAN+rVV10's mean errors by pass marks that we fixed beforehand. Its measurements are mostly of small molecules, and its desorptions mostly of weakly bound ones, near 200 K. The 55 free-energy barriers to desorption from metals were 22% off, mostly too high, which passes, but is no better than guessing one value for all (rev-vdW-DF2 was 30% off, mostly too low, and misses). Without Au and Ag r²SCAN+rVV10's error is 32%, which would miss. The 31 on bare oxides and graphite were 18% off, which passes (rev-vdW-DF2 was 29% off, and misses). The 20 prefactors of desorption were 1.5 decades off, mostly too high, which only just passes, but is no better than guessing one value for all. The 16 free-energy barriers to a first reaction on metals were 26% off, mostly too low, which misses (rev-vdW-DF2 was 26% off, mostly too low, and misses). The 14 free-energy barriers to a layer's decomposition on metals were 51% off, mostly too high, which misses, and is no better than guessing one value for all (rev-vdW-DF2 was 50% off, and misses). The worst was four times too high, in a perfect layer that left its fragments no free site, and 3 more layers gave no value. The 10 chances that a precursor reacts at a collision were 4.2 decades off, too high in 8, which misses, and is no better than guessing one value for all (rev-vdW-DF2 was 4.0 decades off, too high in 8, and misses). About half of those references are our estimates from the dose that saturates a face, whereas the calculation is for its best site. The 12 chances that H₂ or CH₄ reacts at a collision with a metal were 1.6 decades off, too high in 12, which passes (rev-vdW-DF2 was 1.0 decades off, too high in 10, and passes). The 43 full layers' densities were 27% off, which misses. On metals the outcome was right for 42 of 43 molecules that react on heating, and 18 of 27 that leave whole, which misses. Another 5 of its slowest cases hadn't ended. No rate was checked for a precursor of Mo, Ru or Hf, on a native oxide, or for any precursor on a layer.", "The layer is one packing in a small periodic cell, on an ideal slab, and a missing molecule repeats in every cell. A real layer has a range of gaps, and boundaries and dirt, and can spread aside to make room. A co-reactant can also change it, as by hydrolysing a silane's remaining ligands. So these numbers don't say whether a real film grows. No barrier in a layer has been checked against a measurement.", "Forty cases on layers were searched again, from another seed and with twice the effort. In r²SCAN+rVV10, 76 bound states moved by 0.06 eV on average (5% of the binding), and three were lower by 0.2 to 0.9 eV. 126 reactions' tops moved by 0.15 eV (13% of their mean distance from the gas's level): 12 were lower by 0.2 to 1.3 eV, and 14 higher by 0.2 to 1.0. So the fastest rate at 250 °C moved over a hundredfold on 17 of 75 faces. Both searches share their potentials and their rules for sites, and can miss the same path.", "Outside the rates, energies are electronic ones, extrapolated to no smearing, with no zero-point, thermal or entropy terms and no spin–orbit coupling. They hold for this slab and coverage, and the slab's size wasn't varied for this case.", "These are calculated steps on ideal slabs, and no forecast of whether or where a film grows, even where the methods agree. A rule that we built on such steps called 22 of 50 published cases of selective deposition rightly (44%), where always saying “no selectivity” gets 25."], "on_the_full_layer": {"the_layer_alone": {"room_above_the_roomiest_site_Å": 1.9, "work_function_eV": 3.83, "dipole_e_Å": 0.98}, "binding": {"value": {"quantity": "adsorption energy of the whole precursor, which is negative where it binds", "eV": {"r²SCAN+rVV10": -0.73, "optB88-vdW": -0.98, "rev-vdW-DF2": -0.56, "r²SCAN+rVV10 on a finer k-mesh": -0.73}, "agreement": "The slab's 3 methods with dispersion agree on the sign, and span 0.42 eV, or 58% of r²SCAN+rVV10's value."}, "held_by": "no bond or hydrogen bond, going by distances", "shortest_distances_Å": {"its H to an inhibitor's H": 2.11}, "height_of_its_Mo_above_the_undisturbed_layer's_highest_heavy_atom_Å": 3.0, "bader_charge_of_the_bound_molecule_e": 0.03}, "reactions": [{"sort": "scission of its Mo–NMe₂ bond", "equation": "Mo(NtBu)₂(NMe₂)₂ → Mo(NtBu)₂(NMe₂)* + NMe₂*"}, {"sort": "scission of its Mo–NtBu bond", "equation": "Mo(NtBu)₂(NMe₂)₂ → Mo(NtBu)(NMe₂)₂* + NtBu*"}, {"sort": "an attack at the O that anchors the inhibitor, with a ligand going to the face's W", "equation": "[C₄H₇O]* + Mo(NtBu)₂(NMe₂)₂ → NMe₂* + [C₄H₇O]Mo(NtBu)₂(NMe₂)*", "outcome": "DFT converged a saddle, which in the learned potential leads from the whole precursor to the products. The top of the way in is no saddle, but a structure with the precursor's bonds to the surface held as at the start of the learned potential's path, which was the highest point on its way in.", "doubts": ["Its way in between the inhibitors wasn't followed all the way from the gas, and may have a higher point.", "Some of these results are doubtful; see the notes after them."], "values": [{"quantity": "energy of the saddle, from the layer and the gas apart", "eV": {"r²SCAN+rVV10": 2.85, "optB88-vdW": 3.03, "rev-vdW-DF2": 3.35, "r²SCAN+rVV10 on a finer k-mesh": 2.85}, "agreement": "The slab's 3 methods with dispersion agree on the sign, and span 0.50 eV, or 18% of r²SCAN+rVV10's value."}, {"quantity": "barrier, from the bound precursor to the saddle", "eV": {"r²SCAN+rVV10": 3.58, "optB88-vdW": 4.01, "rev-vdW-DF2": 3.91, "r²SCAN+rVV10 on a finer k-mesh": 3.58}, "agreement": "The slab's 3 methods with dispersion span 0.43 eV, or 12% of r²SCAN+rVV10's value."}, {"quantity": "reaction energy with all the products on the surface, from the layer and the gas apart", "eV": {"r²SCAN+rVV10": 1.39, "optB88-vdW": 1.5, "rev-vdW-DF2": 1.85, "r²SCAN+rVV10 on a finer k-mesh": 1.36}, "agreement": "The slab's 3 methods with dispersion agree on the sign, and span 0.46 eV, or 33% of r²SCAN+rVV10's value."}], "states": [{"state": "the top of the way in", "energy_eV": 2.78, "height_of_its_Mo_above_the_undisturbed_layer's_highest_heavy_atom_Å": 0.1}, {"state": "the reaction's top", "energy_eV": 2.85, "lengths_Å": {"Mo157–O113": 2.12, "Mo157–N187": 2.55, "N187–W72": 2.18, "O113–W72": 2.57}, "height_of_its_Mo_above_the_undisturbed_layer's_highest_heavy_atom_Å": -0.2, "bonded_neighbours_Å": {"W72": "N187 2.18, 9 W at 2.69 to 3.37", "O113": "C112 1.36, Mo157 2.12", "Mo157": "N176 1.73, N162 1.76, N196 2.00, N187 2.55, O113 2.12", "N187": "C188 1.43, C186 1.46, W72 2.18, Mo157 2.55"}, "bader_charges_e": {"W72": 0.53, "O113": -1.22, "Mo157": 2.29, "N187": -1.17}, "work_function_eV": 3.25, "dipole_e_Å": 1.47}, {"state": "the products on the surface", "energy_eV": 1.39, "lengths_Å": {"Mo157–O113": 1.97, "Mo157–N187": 4.23, "N187–W72": 2.13, "O113–W72": 3.52}, "height_of_its_Mo_above_the_undisturbed_layer's_highest_heavy_atom_Å": 0.3, "bonded_neighbours_Å": {"W72": "N187 2.13, 10 W at 2.61 to 3.13", "O113": "C112 1.41, Mo157 1.97", "Mo157": "N176 1.74, N162 1.76, N196 1.96, O113 1.97", "N187": "C186 1.46, C188 1.47, W72 2.13, W68 2.32"}, "bader_charges_e": {"W72": 0.35, "O113": -1.18, "Mo157": 2.3, "N187": -1.21}, "work_function_eV": 3.09, "dipole_e_Å": 1.6}], "positions_Å": {"the reaction's top": "W67 5.22 -0.57 12.61; W72 7.68 0.47 13.12; C112 10.36 0.44 14.45; O113 9.21 0.31 15.18; Mo157 8.42 -0.18 17.09; C158 10.61 -0.93 19.80; C159 10.05 -2.03 18.92; C160 8.99 -2.78 19.75; C161 11.18 -2.98 18.50; N162 9.39 -1.50 17.73; H163 11.14 -1.37 20.65; H164 9.80 -0.31 20.18; H165 11.30 -0.30 19.25; H166 8.54 -3.60 19.19; H167 9.46 -3.18 20.65; H168 8.20 -2.09 20.04; H169 12.08 -2.42 18.23; H170 10.90 -3.59 17.65; H171 11.44 -3.64 19.33; C172 10.30 2.35 19.67; C173 9.10 2.45 18.72; C174 7.87 2.88 19.53; C175 9.42 3.45 17.61; N176 8.78 1.20 18.06; H177 10.09 1.73 20.54; H178 11.17 1.94 19.16; H179 10.56 3.36 20.02; H180 7.00 2.97 18.89; H181 7.66 2.15 20.31; H182 8.06 3.85 19.99; H183 10.29 3.14 17.04; H184 9.62 4.44 18.03; H185 8.59 3.52 16.92; C186 6.70 1.51 15.70; N187 6.85 0.18 15.11; C188 5.61 -0.52 15.13; H189 5.96 2.10 15.16; H190 6.38 1.45 16.75; H191 7.65 2.04 15.65; H192 4.81 0.05 14.57; H193 5.19 -0.62 16.14; H194 5.71 -1.55 14.78; C195 6.32 -2.18 17.77; N196 6.69 -0.78 17.89; C197 5.85 -0.10 18.85; H198 6.95 -2.70 17.05; H199 5.28 -2.29 17.43; H200 6.40 -2.70 18.74; H201 6.08 0.96 18.89; H202 5.98 -0.52 19.86; H203 4.79 -0.22 18.59"}, "notes_on_the_results": {"doubts": ["The springs bear a force of up to 0.6 eV/Å in the top of the way in, so it may lie some tenths of an eV from a true saddle."]}}], "not_searched": ["The clean face's reaction Mo(NtBu)₂(NMe₂)₂ → C₁₂H₂₉MoN₄* + H*, by C–H scission wasn't searched here."], "rates": {"celsius": [150, 250, 350], "gas_pressure_Pa": 10, "log10_collisions_with_a_site_per_second": [4.2, 4.1, 4.1], "the_whole_molecule": {"vibrations": "estimated", "entropy_of_adsorption_J_per_mol_K_at_250_C_and_1_bar": -226, "desorption": {"log10_rate_constant_per_second": {"r²SCAN+rVV10": [12.3, "at once", "at once"], "rev-vdW-DF2": ["at once", "at once", "at once"], "optB88-vdW": [9.3, 11.3, 12.7]}}, "log10_share_of_sites_taken_if_it_did_not_react": {"r²SCAN+rVV10": [-8.2, -9.7, -10.6], "rev-vdW-DF2": [-10.2, -11.3, -12.0], "optB88-vdW": [-5.2, -7.2, -8.6], "spread": [5.0, 4.1, 3.4]}}, "reactions": [{"equation": "Mo(NtBu)₂(NMe₂)₂ → Mo(NtBu)₂(NMe₂)* + NMe₂*"}, {"equation": "Mo(NtBu)₂(NMe₂)₂ → Mo(NtBu)(NMe₂)₂* + NtBu*"}, {"equation": "[C₄H₇O]* + Mo(NtBu)₂(NMe₂)₂ → NMe₂* + [C₄H₇O]Mo(NtBu)₂(NMe₂)*, where the inhibitor's group is in square brackets", "vibrations": "estimated", "over_its_transition_state_from_the_bound_molecule": {"log10_prefactor_per_second_at_250_C": 7.2, "arrhenius_activation_energy_eV_at_250_C": {"r²SCAN+rVV10": 3.46, "rev-vdW-DF2": 3.78, "optB88-vdW": 3.89}, "log10_rate_constant_per_second": {"r²SCAN+rVV10": [-33.9, -26.1, -20.7], "rev-vdW-DF2": [-37.8, -29.2, -23.3], "optB88-vdW": [-39.1, -30.2, -24.2], "spread": [5.2, 4.1, 3.5]}}, "log10_reverse_rate_constant_per_second": {"r²SCAN+rVV10": [-7.7, -4.2, -1.9], "rev-vdW-DF2": [-8.1, -4.6, -2.1], "optB88-vdW": [-8.4, -4.8, -2.3], "spread": [0.7, 0.6, 0.4]}, "log10_chance_that_a_colliding_molecule_reacts_before_it_leaves": {"r²SCAN+rVV10": [-46.3, -39.8, -35.4], "rev-vdW-DF2": [-52.2, -44.6, -39.4], "optB88-vdW": [-48.4, -41.6, -36.9], "spread": [5.9, 4.8, 4.0]}, "log10_rate_per_site_per_second_if_it_were_the_only_reaction": {"r²SCAN+rVV10": [-42.1, -35.7, -31.4], "rev-vdW-DF2": [-48.0, -40.5, -35.4], "optB88-vdW": [-44.2, -37.4, -32.8], "spread": [5.9, 4.8, 4.0]}}]}}, "on_the_layer_with_one_molecule_missing": {"the_layer_alone": {"room_above_the_roomiest_site_Å": 3.1, "work_function_eV": 3.88, "dipole_e_Å": 0.94}, "binding": {"value": {"quantity": "adsorption energy of the whole precursor, which is negative where it binds", "eV": {"r²SCAN+rVV10": -1.1, "optB88-vdW": -1.27, "rev-vdW-DF2": -0.88, "r²SCAN+rVV10 on a finer k-mesh": -1.1}, "agreement": "The slab's 3 methods with dispersion agree on the sign, and span 0.39 eV, or 35% of r²SCAN+rVV10's value."}, "held_by": "no bond or hydrogen bond, going by distances", "shortest_distances_Å": {"its H to the face's W": 2.32}, "height_of_its_Mo_above_the_undisturbed_layer's_highest_heavy_atom_Å": 1.5, "bader_charge_of_the_bound_molecule_e": 0.05}, "reactions": [{"sort": "scission of its Mo–NMe₂ bond", "equation": "Mo(NtBu)₂(NMe₂)₂ → Mo(NtBu)₂(NMe₂)* + NMe₂*", "outcome": "DFT converged a saddle, which in the learned potential leads from the whole precursor to the products.", "doubts": ["Some of these results are doubtful; see the notes after them."], "values": [{"quantity": "energy of the saddle, from the layer and the gas apart", "eV": {"r²SCAN+rVV10": 0.77, "optB88-vdW": 0.66, "rev-vdW-DF2": 1.15, "r²SCAN+rVV10 on a finer k-mesh": 0.74}, "agreement": "The slab's 3 methods with dispersion agree on the sign, and span 0.49 eV, or 64% of r²SCAN+rVV10's value."}, {"quantity": "barrier, from the bound precursor to the saddle", "eV": {"r²SCAN+rVV10": 1.87, "optB88-vdW": 1.93, "rev-vdW-DF2": 2.03, "r²SCAN+rVV10 on a finer k-mesh": 1.84}, "agreement": "The slab's 3 methods with dispersion span 0.16 eV, or 9% of r²SCAN+rVV10's value."}, {"quantity": "that top less the same reaction's on the clean face, each from its own reactants apart, in its own cell and at its own best site, which needn't be the same one", "eV": {"r²SCAN+rVV10": 6.21, "optB88-vdW": 5.45, "rev-vdW-DF2": 5.9}, "agreement": "The slab's 3 methods with dispersion agree on the sign, and span 0.76 eV, or 12% of r²SCAN+rVV10's value."}, {"quantity": "reaction energy with all the products on the surface, from the layer and the gas apart", "eV": {"r²SCAN+rVV10": -0.65, "optB88-vdW": -0.7, "rev-vdW-DF2": -0.21, "r²SCAN+rVV10 on a finer k-mesh": -0.64}, "agreement": "The slab's 3 methods with dispersion agree on the sign, and span 0.49 eV, or 75% of r²SCAN+rVV10's value."}], "states": [{"state": "the reaction's top", "energy_eV": 0.77, "lengths_Å": {"Mo145–N184": 2.81, "Mo145–W78": 4.59, "N184–W83": 2.11}, "height_of_its_Mo_above_the_undisturbed_layer's_highest_heavy_atom_Å": -0.6, "bonded_neighbours_Å": {"W78": "10 W at 2.62 to 3.23", "W83": "N184 2.11, 10 W at 2.72 to 3.22", "Mo145": "N164 1.75, N150 1.75, N175 1.95, O101 2.29", "N184": "C185 1.45, C183 1.46, W83 2.11"}, "bader_charges_e": {"W78": -0.05, "W83": 0.38, "Mo145": 2.21, "N184": -1.18}, "work_function_eV": 3.08, "dipole_e_Å": 1.61}, {"state": "the products on the surface", "energy_eV": -0.65, "lengths_Å": {"Mo145–N184": 5.0, "Mo145–W78": 5.05, "N184–W83": 2.17}, "height_of_its_Mo_above_the_undisturbed_layer's_highest_heavy_atom_Å": -0.4, "bonded_neighbours_Å": {"W78": "H132 2.06, C124 2.25, 10 W at 2.65 to 3.31", "W83": "N184 2.17, O125 2.41, 10 W at 2.70 to 3.25", "Mo145": "N164 1.74, N150 1.75, N175 1.95, O101 2.04", "N184": "C183 1.46, C185 1.46, W83 2.17, W84 2.19"}, "bader_charges_e": {"W78": 0.14, "W83": 0.46, "Mo145": 2.26, "N184": -1.21}, "work_function_eV": 2.94, "dipole_e_Å": 1.73}], "notes_on_the_results": {"doubts": ["The search moved inhibitors by up to 2.4 Å across the face, and the energies include that. No barrier to those moves was calculated, so the layer may block more than this shows."]}}, {"sort": "scission of its Mo–NtBu bond", "equation": "Mo(NtBu)₂(NMe₂)₂ → Mo(NtBu)(NMe₂)₂* + NtBu*"}, {"sort": "an attack at the O that anchors the inhibitor, with a ligand going to the face's W", "equation": "[C₄H₇O]* + Mo(NtBu)₂(NMe₂)₂ → NMe₂* + [C₄H₇O]Mo(NtBu)₂(NMe₂)*"}], "not_searched": ["The clean face's reaction Mo(NtBu)₂(NMe₂)₂ → C₁₂H₂₉MoN₄* + H*, by C–H scission wasn't searched here."], "rates": {"celsius": [150, 250, 350], "gas_pressure_Pa": 10, "log10_collisions_with_a_site_per_second": [4.2, 4.1, 4.1], "the_whole_molecule": {"vibrations": "estimated", "entropy_of_adsorption_J_per_mol_K_at_250_C_and_1_bar": -226, "desorption": {"log10_prefactor_per_second_at_250_C": 19.7, "arrhenius_activation_energy_eV_at_250_C": {"r²SCAN+rVV10": 0.98, "rev-vdW-DF2": 0.77, "optB88-vdW": 1.16}, "log10_rate_constant_per_second": {"r²SCAN+rVV10": [8.0, 10.2, 11.7], "rev-vdW-DF2": [10.6, 12.3, "at once"], "optB88-vdW": [5.9, 8.5, 10.3], "spread": [4.7, 3.8, null]}}, "log10_share_of_sites_taken_if_it_did_not_react": {"r²SCAN+rVV10": [-3.8, -6.1, -7.7], "rev-vdW-DF2": [-6.4, -8.2, -9.4], "optB88-vdW": [-1.7, -4.4, -6.2], "spread": [4.7, 3.8, 3.2]}}, "reactions": [{"equation": "Mo(NtBu)₂(NMe₂)₂ → Mo(NtBu)₂(NMe₂)* + NMe₂*", "note": "By r²SCAN+rVV10 at 350 °C its product mostly falls back, so its rate rests on the assumed further step, and would be higher if that is quicker, as when its parts move apart on the metal or one of them desorbs.", "vibrations": "estimated", "over_its_transition_state_from_the_bound_molecule": {"log10_prefactor_per_second_at_250_C": 8.9, "arrhenius_activation_energy_eV_at_250_C": {"r²SCAN+rVV10": 1.74, "rev-vdW-DF2": 1.9, "optB88-vdW": 1.8}, "log10_rate_constant_per_second": {"r²SCAN+rVV10": [-11.8, -7.9, -5.2], "rev-vdW-DF2": [-13.7, -9.4, -6.5], "optB88-vdW": [-12.6, -8.5, -5.7], "spread": [1.9, 1.5, 1.3]}}, "log10_reverse_rate_constant_per_second": {"r²SCAN+rVV10": [-4.8, -1.5, 0.8], "rev-vdW-DF2": [-4.1, -0.9, 1.3], "optB88-vdW": [-4.1, -0.9, 1.3], "spread": [0.7, 0.6, 0.5]}, "log10_rate_of_first_reaching_its_product_per_site_per_second": {"r²SCAN+rVV10": [-15.7, -14.0, -12.9], "rev-vdW-DF2": [-20.1, -17.6, -15.9], "optB88-vdW": [-14.3, -12.9, -11.9], "spread": [5.8, 4.7, 4.0]}, "log10_rate_per_site_per_second_if_it_were_the_only_reaction": {"r²SCAN+rVV10": [-15.7, -14.0, -13.7], "rev-vdW-DF2": [-20.1, -17.7, -17.2], "optB88-vdW": [-14.3, -13.0, -13.3], "spread": [5.8, 4.7, 3.9]}}, {"equation": "Mo(NtBu)₂(NMe₂)₂ → Mo(NtBu)(NMe₂)₂* + NtBu*"}, {"equation": "[C₄H₇O]* + Mo(NtBu)₂(NMe₂)₂ → NMe₂* + [C₄H₇O]Mo(NtBu)₂(NMe₂)*, where the inhibitor's group is in square brackets", "note": "By r²SCAN+rVV10 at 350 °C its product mostly falls back, so its rate rests on the assumed further step, and would be higher if that is quicker.", "vibrations": "estimated", "over_its_transition_state_from_the_bound_molecule": {"log10_prefactor_per_second_at_250_C": 10.7, "arrhenius_activation_energy_eV_at_250_C": {"r²SCAN+rVV10": 1.86, "rev-vdW-DF2": 1.98, "optB88-vdW": 2.08}, "log10_rate_constant_per_second": {"r²SCAN+rVV10": [-11.5, -7.3, -4.4], "rev-vdW-DF2": [-12.9, -8.4, -5.3], "optB88-vdW": [-14.1, -9.3, -6.1], "spread": [2.6, 2.0, 1.7]}}, "log10_reverse_rate_constant_per_second": {"r²SCAN+rVV10": [-3.2, -0.1, 2.1], "rev-vdW-DF2": [-3.1, 0.0, 2.1], "optB88-vdW": [-3.8, -0.5, 1.7], "spread": [0.7, 0.5, 0.4]}, "log10_rate_of_first_reaching_its_product_per_site_per_second": {"r²SCAN+rVV10": [-15.3, -13.4, -12.0], "rev-vdW-DF2": [-19.3, -16.6, -14.8], "optB88-vdW": [-15.8, -13.8, -12.4], "spread": [4.0, 3.2, 2.8]}, "log10_rate_per_site_per_second_if_it_were_the_only_reaction": {"r²SCAN+rVV10": [-15.3, -13.7, -14.1], "rev-vdW-DF2": [-19.3, -17.0, -16.9], "optB88-vdW": [-15.8, -13.9, -14.0], "spread": [4.0, 3.3, 2.9]}}]}}, "run_times": ["annealing of the layer with the learned potential PET-MAD and D3(BJ), 2 runs (144 to 156 atoms): 312 to 613 s each on 16 vCPUs (AMD EPYC).", "search for the precursor's poses on the layer with the learned potential PET-MAD and D3(BJ), 2 runs (191 to 203 atoms): 746 to 1,404 s each on 16 vCPUs (AMD EPYC, Intel Xeon).", "search for the precursor's reaction in the layer with the learned potential PET-MAD and D3(BJ), 6 runs (191 to 203 atoms): 2,673 to 5,894 s each on 16 vCPUs (AMD EPYC, Intel Xeon).", "r²SCAN+rVV10 relaxation of a molecule in the DFT code, with the learned potential PET-MAD choosing the steps (47 atoms): 57 s on 16 vCPUs (AMD EPYC).", "r²SCAN+rVV10 single point of a molecule in the DFT code, with a search for lower electronic states, 2 runs (47 atoms): 56 to 218 s each on 16 vCPUs (AMD EPYC, Intel Xeon).", "r²SCAN+rVV10 relaxation, with the learned potential PET-MAD choosing the steps, 17 runs (144 to 203 atoms): 98 to 2,131 s each on 16 vCPUs (AMD EPYC, Intel Xeon).", "anneals by molecular dynamics, and relaxations with a learned potential, and not DFT, 10 runs (191 to 203 atoms): 126 to 232 s each on one shared H100.", "r²SCAN+rVV10 single point, with a search for lower electronic states, 15 runs (144 to 203 atoms): 1,101 to 4,820 s each on 16 vCPUs (AMD EPYC, Intel Xeon).", "r²SCAN+rVV10 held relaxation, with the learned potential PET-MAD choosing the steps, 3 runs (203 atoms): 283 to 881 s each on 16 vCPUs (AMD EPYC).", "r²SCAN+rVV10 search for a saddle in the DFT code, with the learned potential PET-MAD choosing the steps, 7 runs (191 to 203 atoms): 384 to 2,211 s each on 16 vCPUs (AMD EPYC, Intel Xeon).", "rev-vdW-DF2 single point, with a search for lower electronic states, 12 runs (144 to 203 atoms): 545 to 2,153 s each on 16 vCPUs (AMD EPYC, Intel Xeon).", "optB88-vdW single point, with a search for lower electronic states, 12 runs (144 to 203 atoms): 554 to 2,137 s each on 16 vCPUs (AMD EPYC, Intel Xeon).", "r²SCAN+rVV10 single point, with a search for lower electronic states, 4 runs (144 to 191 atoms): 361 to 2,619 s each on 32 vCPUs (AMD EPYC, Intel Xeon).", "rev-vdW-DF2 single point of a molecule in the DFT code, with a search for lower electronic states (47 atoms): 29 s on 16 vCPUs (AMD EPYC).", "optB88-vdW single point of a molecule in the DFT code, with a search for lower electronic states (47 atoms): 32 s on 16 vCPUs (AMD EPYC).", "r²SCAN+rVV10 single point, with a search for lower electronic states, 13 runs (191 to 203 atoms): 822 to 3,734 s each on 60 vCPUs (AMD EPYC, Intel Xeon).", "rev-vdW-DF2 single point, with a search for lower electronic states, 3 runs (191 to 203 atoms): 258 to 1,003 s each on 32 vCPUs (AMD EPYC, Intel Xeon).", "optB88-vdW single point, with a search for lower electronic states, 3 runs (191 to 203 atoms): 405 to 1,519 s each on 32 vCPUs (AMD EPYC, Intel Xeon).", "r²SCAN+rVV10 search for a saddle in the DFT code, with the learned potential PET-MAD choosing the steps, 2 runs (191 atoms): 2,391 to 5,911 s each on 32 vCPUs (AMD EPYC, Intel Xeon)."]}